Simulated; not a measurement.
{"formula": "ScWN3", "space_group": "P2_1/m", "property": "dielectric response", "method": {"name": "r²SCAN perturbation theory, at 0 K", "program": "dft"}, "notes": ["The indices and the reflectance, at normal incidence, hold well below the gap and above the vibrations, and the polarisability is by Clausius and Mossotti's relation. A single permittivity is a mean over directions, and the single index and the reflectance follow from the mean electronic permittivity. The principal indices are listed lowest first, and the birefringence is their spread.", "Tensors have x along a and y in the plane of a and b, and a Born tensor is that of the atom at its site's listed position, with a row for each direction of the field. An element's sites are numbered in the structure's order.", "The listed frequencies are harmonic, at Γ and transverse, with each degenerate set given once. Stability away from Γ wasn't calculated.", "The values leave out spin–orbit coupling.", "The remaining notes are on the crystal's structure and ground state.", "The gap in r²SCAN is typically 20 to 30% too narrow, by our tests."], "caution": "Some of these results are doubtful; see the notes after them.", "structure": {"cell": {"a": 5.319, "b": 3.466, "c": 7.907, "beta": 107.91}, "sites": [["Sc", "2e", 0.0291, 0.25, 0.3276], ["W", "2e", 0.4823, 0.25, 0.8165], ["N", "2e", 0.2062, 0.25, 0.606], ["N", "2e", 0.6291, 0.25, 0.1129], ["N", "2e", 0.783, 0.25, 0.759]], "relaxed_in": "r²SCAN", "starting_structure": "a calculated one from the Open Quantum Materials Database"}, "values": {"static_permittivity": 20.1, "electronic_permittivity": 7.47, "ionic_permittivity": 12.6, "refractive_index": 2.73, "principal_refractive_indices": [2.595, 2.735, 2.865], "birefringence": 0.27, "reflectance_below_the_gap": 0.216, "electronic_polarisability_Å3_per_formula_unit": 11.3, "static_permittivity_tensor": [[20.3, 0, 5.0], [0, 22.0, 0], [5.0, 0, 17.9]], "electronic_permittivity_tensor": [[7.36, 0, 0.73], [0, 7.48, 0], [0.73, 0, 7.58]], "born_charges_e": [{"site": "Sc", "mean": 4.2, "tensor": [[4.7, 0, -0.32], [0, 4.05, 0], [0.66, 0, 3.84]]}, {"site": "W", "mean": 5.51, "tensor": [[4.88, 0, 1.32], [0, 6.01, 0], [0.86, 0, 5.62]]}, {"site": "N1", "mean": -3.54, "tensor": [[-3.26, 0, -1.68], [0, -2.7, 0], [-2.18, 0, -4.66]]}, {"site": "N2", "mean": -3.39, "tensor": [[-1.33, 0, -0.63], [0, -5.24, 0], [-0.17, 0, -3.6]]}, {"site": "N3", "mean": -2.77, "tensor": [[-4.99, 0, 1.31], [0, -2.13, 0], [0.81, 0, -1.2]]}], "infrared_active_frequencies_cm-1": [180, 236, 288, 305, 308, 360, 387, 445, 566, 664, 837, 933], "permittivity_that_each_adds": [0.59, 1.07, 0.1, 2.5, 2.41, 0.83, 0.57, 1.88, 0.72, 1.0, 0.59, 0.33], "other_optical_frequencies_cm-1": [87, 91, 159, 198, 240, 268, 343, 370, 406, 414, 480, 617, 795, 800, 985], "highest_polar_longitudinal_frequency_cm-1": 1019}, "ground_state": {"method": "r²SCAN", "program": "dft", "energy_above_hull_meV_per_atom": 4, "magnetic_order": "none"}, "notes_on_the_results": {"notes": ["The k-mesh may be coarse for the vibrations. It wasn't refined further, since a small error in their forces would change the static permittivity by under 4%.", "Of the 12.6 that the ions add to the mean permittivity, 2.50 comes from the vibration at 305 cm⁻¹ (kinetic energy 79% Sc and 13% N), 2.41 from that at 308 cm⁻¹ (95% N) and 1.88 from that at 445 cm⁻¹ (79% N and 17% W). The lowest vibration that adds 0.1 or more is at 180 cm⁻¹ (72% Sc and 22% W), and adds 0.59. The polar vibrations' mean frequency, weighted by what each adds and taken over inverse squares, is 329 cm⁻¹.", "The lowest optical vibration's kinetic energy is 68% W, 19% N and 13% Sc, and the highest one's 97% N.", "The structure's symmetry forbids piezoelectricity."], "on_the_method": {"known_error": "In our tests against measurements, in r²SCAN, electronic permittivities over 5, in transition metals' compounds, were typically 16% too high (12 crystals), and static ones from 20 to 40 were 16% off (20, mostly measured at room temperature)."}}, "run_times": {"this_property": ["r²SCAN DFPT Γ-point phonons, permittivity and Born charges with their ground state (10 atoms, 120 k-points, further k-points of its own for the field's response): 31 s on 16 vCPUs (AMD EPYC)."]}}